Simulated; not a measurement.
{"formula": "MgHfZn4", "space_group": "P6/mmm", "property": "surface energy and work function", "of": {"face": "(1 0 -1 0)", "termination": "2 Zn, with MgHf at 1.24 Å beneath it as cut"}, "method": {"name": "r²SCAN on a slab", "program": "dft", "known_error": "In our r²SCAN tests, work functions were 0.2 eV too low on average and up to 0.7 (37 faces of 16 crystals), and five elements' mean surface energies within 21% of measurement; compounds' are untested."}, "notes": ["The surface stress is rough: in our test on one face of a metal, it went from 0.8 to 1.9 N/m with the mesh and the thickness.", "The cut breaks 15.0 Hf–Zn (2.87 Å), 15.0 Mg–Zn (2.99 Å) and 15.0 Zn–Zn (2.48 Å) bonds per nm², for the two new faces together.", "The slab is bare and stoichiometric. A learned potential (PET-OMat) chose its cut and starting positions, from which r²SCAN relaxed it. A reconstruction may have been missed, and no other thickness was tried.", "The values leave out spin–orbit coupling."], "values": {"surface_energy_J_per_m2": 1.74, "work_function_eV": 4.45, "tensile_surface_stress_averaged_over_directions_N_per_m": 1.6, "outer_atoms_move_out_from_slab_middle_A": {"Zn": 0.01}}, "structure": {"cell": {"a": 4.303, "c": 6.186}, "sites": [["Mg", "1a", 0, 0, 0], ["Hf", "1b", 0, 0, 0.5], ["Zn", "4h", "1/3", "2/3", 0.2678]], "relaxed_in": "r²SCAN", "starting_structure": "a guess, made by putting other elements into another crystal's structure, and relaxing or resizing it with learned potentials", "slab": {"atoms": 24, "thickness_A": 14.9, "surface_cell": {"a": 4.3, "b": 6.19, "gamma": 90.0}}}, "ground_state": {"method": "r²SCAN", "program": "dft", "energy_above_hull_meV_per_atom": 0, "magnetic_order": "none"}, "run_times": {"this_property": ["The learned potential PET-OMat, first guess at the structure, which DFT may not use (6 atoms): 10 s on 4 vCPUs (AMD EPYC).", "The learned potential PET-OMat, screening and relaxations of candidate slabs, 3 runs (at most 112 atoms): from 31 s (1 face) to 4.1 min (13 faces) on 16 vCPUs, summing to 5.2 min.", "r²SCAN relaxation in a fixed cell, 4 runs (cell with vacuum): from 11 s (18 atoms, 81 k-points, 4 steps) to 42 s (30 atoms, 36 k-points, 4 steps) on 16 vCPUs, summing to 99 s.", "r²SCAN single point, 4 runs: from 14 s (6 atoms, 1,859 k-points) to 70 s (6 atoms, 2,184 k-points) on 4 vCPUs, summing to 3.0 min.", "r²SCAN single point, 4 runs: from 22 s (24 atoms, 117 k-points, cell with vacuum) to 43 s (36 atoms, 104 k-points, cell with vacuum) on 16 vCPUs, summing to 2.2 min.", "Together these used 2.7 vCPU-hours.", "These runs were for 4 cuts of its faces together."]}}